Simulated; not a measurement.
{"formula": "C11H12F2O4", "space_group": "C2", "property": "band gap under pressure", "method": {"name": "r²SCAN+rVV10, from cells of slightly less and more volume with the shape and atoms relaxed, at 0 K", "program": "dft", "known_error": "In our tests of r²SCAN on nine mostly stiff crystals without moments, the gap's dE/d ln V was on average 1.0 eV from the measured one and its dE/dP 7 meV per GPa, though a soft crystal's error per GPa can be many times that."}, "notes": ["Its molecules, chains or layers are only weakly bound to one another, so the modulus, and any slope per GPa, is rough.", "The remaining notes are on the crystal's structure and ground state.", "In a crystal of molecules, the gap in r²SCAN+rVV10 was typically 35 to 45% narrower than by G₀W₀ in our tests."], "structure": {"cell": {"a": 14.465, "b": 4.57, "c": 15.528, "beta": 99.29}, "sites": [["C", "4c", 0.0328, 0, 0.3918], ["C", "4c", 0.0457, 0.7933, 0.33], ["C", "4c", 0.0894, 0.6013, 0.1434], ["C", "4c", 0.1122, 0.1464, 0.4316], ["C", "4c", 0.1317, 0.7314, 0.3051], ["C", "4c", 0.1374, 0.5077, 0.2348], ["C", "4c", 0.1526, 0.1997, 0.8415], ["C", "4c", 0.1701, 0.7529, 0.1088], ["C", "4c", 0.2003, 0.0911, 0.4118], ["C", "4c", 0.209, 0.8831, 0.3482], ["C", "4c", 0.2478, 0.0526, 0.8562], ["H", "4c", -0.0038, 0.3271, 0.0838], ["H", "4c", 0.0358, 0.0449, 0.592], ["H", "4c", 0.0298, 0.7477, 0.1449], ["H", "4c", 0.101, 0.0548, 0.8034], ["H", "4c", 0.1058, 0.3024, 0.2517], ["H", "4c", 0.1326, 0.1039, 0.9619], ["H", "4c", 0.1422, 0.5968, 0.9895], ["H", "4c", 0.1559, 0.4026, 0.8049], ["H", "4c", 0.1808, 0.9703, 0.1378], ["H", "4c", 0.2228, 0.337, 0.6688], ["H", "4c", 0.253, 0.3668, 0.099], ["H", "4c", 0.2397, 0.7099, 0.555], ["O", "4c", 0.0642, 0.3541, 0.0905], ["O", "4c", 0.1235, 0.2752, 0.9224], ["O", "4c", 0.1554, 0.7881, 0.0176], ["O", "4c", 0.2332, 0.4501, 0.2265], ["F", "4c", 0.0302, 0.6407, 0.7083], ["F", "4c", 0.1024, 0.3513, 0.4921]], "relaxed_in": "r²SCAN+rVV10", "starting_structure": "a measured one from the Crystallography Open Database"}, "values": {"gap_slope_with_pressure_meV_per_GPa": -164, "gap_slope_with_log_volume_eV": 2.33, "least_direct_gap_slope_with_log_volume_eV": 1.33, "hydrostatic_bulk_modulus_GPa": 14.2}, "ground_state": {"method": "r²SCAN+rVV10", "program": "dft", "energy_above_hull_meV_per_atom": 261, "band_gap_eV": 4.07, "magnetic_order": "none"}, "notes_on_the_results": {"notes": ["With 2% less and more volume (steps of 0.02 in ln V), and the shape and atoms relaxed, the pressure changes by +0.31 and −0.26 GPa, which is a bulk modulus of 14.2 GPa. Each 1% of volume changes a by 0.29%, b by 0.32% and c by 0.37%, and the angles too.", "The r²SCAN+rVV10 gap changes by −47 meV when squeezed and by +46 meV when stretched, so dE/d ln V is 2.33 eV and dE/dP is −164.2 meV per GPa.", "The least direct gap changes by −27 meV when squeezed and by +26 meV when stretched, so its dE/d ln V is 1.33 eV and its dE/dP is −93.8 meV per GPa."]}, "run_times": {"this_property": ["r²SCAN+rVV10 relaxation in a fixed cell, 9 runs (58 atoms, 80 k-points): from 29 s (1 step) to 3.7 min (9 steps) on 16 vCPUs, summing to 16 min.", "r²SCAN+rVV10 single point with band energies, 3 runs (58 atoms, 25 k-points, bands at 33 k-points): 25 to 47 s each on 16 vCPUs (Intel Xeon), summing to 99 s.", "Together these used 4.7 vCPU-hours."]}}